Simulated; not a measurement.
{"formula": "AcZnIO6", "space_group": "P312", "property": "Bader charges", "method": {"name": "r²SCAN, with Bader's analysis of the density", "program": "our DFT code", "known_error": "In our tests on over 100 crystals, our DFT code's and VASP's mean charges of an element differed by 0.01 e in the median, and by about 0.3 e at most, in perchlorates, where our DFT code's match a calculation with all the electrons."}, "notes": ["A Bader charge is not an oxidation state: in a salt it's usually smaller, and in an alloy it also counts how the atoms share the space.", "Our own script averages the atoms' charges, and gives any maximum of the density on a bond between two like atoms of a non-metal or metalloid to those atoms.", "The values leave out spin–orbit coupling.", "The remaining notes are on the crystal's structure and ground state.", "The gap in r²SCAN is typically 20 to 30% too narrow, by our tests."], "structure": {"cell": {"a": 5.285, "c": 5.322}, "sites": [["Zn", "1a", 0, 0, 0], ["Ac", "1d", "1/3", "2/3", 0.5], ["I", "1e", "2/3", "1/3", 0], ["O", "6l", 0.3637, 0.0551, 0.7961]], "relaxed_in": "r²SCAN", "starting_structure": "a calculated one from the Alexandria database"}, "values": {"mean_charges_e": {"Zn": 1.39, "Ac": 2.44, "I": 3.66, "O": -1.25}, "mean_basin_volumes_Å3": {"Zn": 8.9, "Ac": 22.8, "I": 8.4, "O": 14.8}}, "ground_state": {"method": "r²SCAN", "program": "our DFT code", "energy_above_hull_meV_per_atom": 0, "magnetic_order": "none"}, "run_times": {"this_property": ["Our DFT code, r²SCAN single point with Bader charges (9 atoms, 7×7×7 k-mesh): 16 s on 4 vCPUs (Intel Xeon)."]}}